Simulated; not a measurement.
{"formula": "CuMnRhO6", "space_group": "C2/c", "property": "altermagnetism and spin splitting", "method": {"name": "r²SCAN+U (U = 3 eV on Cu and 1.7 eV on Mn)", "program": "dft", "known_error": "Its classing of a given order agreed with a second analysis for all 137 antiferromagnets in our tests, so it is as sure as the calculated order and structure."}, "notes": ["In the calculated order, spins are opposed in all of the Mn–Rh pairs at 2.82 Å and in none at 2.87 Å. The real crystal's pattern can be another.", "The remaining notes are on the crystal's structure and ground state.", "r²SCAN+U can choose the wrong magnetic order, or give one to a crystal that really has none.", "Where Cu is beyond divalent, the gap and the moments can be false: r²SCAN with a U gave both to LaCuO₃, whose films are paramagnetic metals (Wang et al., arXiv:2504.07369, 2025).", "With a U, an order of the d orbitals can distort a crystal far more than it really does."], "caution": "The crystal's structure or ground state is in some doubt; see the notes after the results.", "values": {"is_altermagnet": false, "largest_spin_moment_within_a_sphere_μB": 2.53, "best_other_order_less_best_altermagnet_meV_per_magnetic_atom": -38}, "structure": {"cell": {"a": 5.051, "b": 8.37, "c": 8.664, "beta": 94.59}, "sites": [["Cu", "4a", 0, 0, 0], ["Mn", "4e", 0, 0.329, 0.25], ["Rh", "4e", 0, 0.666, 0.25], ["O", "8f", 0.125, 0.4953, 0.1316], ["O", "8f", 0.1554, 0.173, 0.1293], ["O", "8f", 0.1688, 0.1743, 0.6311]], "relaxed_in": "r²SCAN+U (U = 3 eV on Cu and 1.7 eV on Mn)", "starting_structure": "a calculated one from the Alexandria database"}, "ground_state": {"method": "r²SCAN+U", "program": "dft", "energy_above_hull_meV_per_atom": 145, "magnetic_order": "antiferromagnetic"}, "notes_on_the_results": {"notes": ["It isn't an altermagnet, since a translation takes one spin's atoms to the other's, which makes the two spins' bands the same at every k-point. Of the orders that were searched, the best altermagnet lies 38 meV per Cu or Mn or Rh atom higher. That compares the best order of each sort on the structure and k-points of the search's rougher runs, and so leaves out what each gains by relaxing.", "The remaining notes are on the crystal's structure and ground state.", "The crystal's relaxation began in space group P-31c with 18 atoms in the primitive cell, and didn't keep that symmetry.", "The crystal has moments on Rh, which has no U, and in our tests on such compounds so narrow a gap in r²SCAN+U was typically a seventh of HSE06's.", "The ground state leaves out spin–orbit coupling, which is strong on Rh, and can change or remove the moments, and with them the order and any gap."]}}